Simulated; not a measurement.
{"formula": "KBa4Np3O12", "space_group": "R-3", "property": "relaxed structure and formation energy", "method": {"name": "r²SCAN+U (U = 1 eV on Np)", "program": "dft", "known_error": "On 18 oxides and halides of Np and Pu in our tests, each left out of the fit of its elements' energies, it missed measured formation enthalpies by 0.04 eV per atom on average, but, partly against estimated enthalpies, it put some halides 0.05 to 0.27 too low."}, "notes": ["A learned potential took the relaxation's first steps, and DFT finished it. No distortion of lower symmetry was looked for, except any that an order of spins or orbitals brings, so the crystal may be unstable against one.", "The values with spin–orbit coupling rest on a further run, with no atom moved and the spins started along c. All the others leave it out.", "The hull is built from a list of measured and predicted phases of these elements, in the same method. Most of those were relaxed by a learned potential and then loosely by DFT, which in a few left the potential's cell as it was.", "The energies of the metals with a U, and of O₂, F₂ and Cl₂, each have a shift that is fitted to measured formation enthalpies.", "A label such as Ba1 counts that element's sites, in the structure's order.", "The formation energy is relative to bcc K, bcc Ba, Np's fitted energy and O₂'s fitted energy.", "Our list of phases has no other structure of this formula, so none was compared.", "The moments on neptunium are the spins alone, without the orbital moment, which opposes the spin and is usually as large or larger. The real moments on neptunium, and their order, may be quite different, or they may vanish.", "Neptunium has no stable isotope, so this crystal is radioactive.", "The formation energy isn't corrected for spin–orbit coupling.", "In our tests on NpO₂ and PuO₂, the gap in r²SCAN+U was 0.9 to 1.4 eV too narrow (against the measured gaps in McCleskey et al., J. Appl. Phys. 113, 013515, 2013).", "With spin–orbit coupling a gap in r²SCAN+U is usually too narrow, so it needn't be nearer the real one than the gap without.", "r²SCAN+U can choose the wrong magnetic order, or give one to a crystal that really has none."], "caution": "Some of these results are doubtful; see the notes after them.", "values": {"formation_energy_eV_per_atom": -3.2, "energy_above_hull_meV_per_atom": 2, "band_gap_eV": 1.9, "gap_is_direct": false, "least_direct_gap_eV": 2.01, "density_g_per_cm3": 7.16, "volume_Å3_per_atom": 17.3, "magnetic_order": "ferromagnetic", "kind_of_order_is_decided_in_this_method": true, "net_moment_μB_per_formula_unit": 6.0, "band_gap_with_spin_orbit_eV": 1.76, "dimensions_of_bonding": 3, "is_polar": false, "nearest_neighbours_Å": {"Np–O": 1.97, "K–O": 2.52, "Ba–O": 2.69}, "neighbours": {"K": "6 O at 2.52 Å [KO₆ octahedron]", "Ba1": "12 O (6 at 3.09 and 6 at 3.14 Å)", "Ba2": "12 O (4 at 2.69 to 2.75 and 8 at 3.15 to 3.59 Å) [distorted BaO₁₂ cuboctahedron]", "Np": "6 O (2 at 1.97 and 4 at 2.26 Å, the nearest two 180° apart) [NpO₆ octahedron, uneven bonds]", "O1": "2 Np at 2.26 Å (157° apart) and 3 Ba (1 at 2.69, 1 at 3.14 and 1 at 3.15 Å)", "O2": "1 Np at 1.97 Å, 1 K at 2.52 Å and 4 Ba (1 at 2.75 and 3 at 3.09 to 3.50 Å)"}, "shortest_distances_of_other_pairs_Å": {"K–Ba": 3.82, "Ba–Np": 3.82}, "lowest_mixture_of_other_formulas": [{"formula": "BaNpO3", "space_group": "Pnma", "share_of_atoms": 0.375, "formation_energy_eV_per_atom": -3.444, "structure_is_by_analogy": true}, {"formula": "Ba3NpO6", "space_group": "P2_1/c", "share_of_atoms": 0.25, "formation_energy_eV_per_atom": -3.19, "structure_is_from": "our own calculations"}, {"formula": "Ba2NpO5", "space_group": "C2/c", "share_of_atoms": 0.2, "formation_energy_eV_per_atom": -3.226, "structure_is_from": "Alexandria"}, {"formula": "K2NpO4", "space_group": "I4/mmm", "share_of_atoms": 0.175, "formation_energy_eV_per_atom": -2.67, "structure_is_from": "the Materials Project"}], "energy_above_that_mixture_meV_per_atom": 2}, "structure": {"cell": {"a": 12.444, "c": 7.74}, "sites": [["K", "3a", 0, 0, 0], ["Ba", "3b", 0, 0, 0.5], ["Ba", "9d", 0.5, 0, 0.5], ["Np", "9e", 0.5, 0, 0], ["O", "18f", 0.0245, 0.2617, 0.5473], ["O", "18f", 0.0613, 0.1834, 0.1968]], "relaxed_in": "r²SCAN+U (U = 1 eV on Np)", "before_relaxation": {"source": "a calculated one from the Alexandria database", "space_group": "Im-3m", "cell": {"a": 8.906}, "sites": [["K", "2a", 0, 0, 0], ["Ba", "8c", 0.25, 0.25, 0.25], ["Np", "6b", 0, 0.5, 0.5], ["O", "12d", 0.25, 0, 0.5], ["O", "12e", 0.2776, 0, 0]]}}, "notes_on_the_results": {"notes": ["The crystal's relaxation moved far from the starting structure.", "The crystal's relaxation began in space group Im-3m with 20 atoms in the primitive cell, and didn't keep that symmetry.", "Through its 12 O, each Ba shares faces with 6 Ba and 6 Np, and corners with 12 Ba. Through its 6 O, Np shares faces with 8 Ba, and corners with 4 Np (Np–O–Np 157°). That count leaves out K.", "Occupations of the f shells' natural orbitals, out of 1 for each spin, with U = 1 eV on Np: Np, majority 0.99 × 2, 0.45, 0.19, 0.18, 0.09, 0.08 and minority 0.30, 0.15 × 2, 0.08 × 2, 0.04, 0.00. These 5f orbitals are found without spin–orbit coupling, which would mix them, so the real states are combinations of them.", "The electrons with a U may settle in several states, and this is the lowest that a search found in this cell. The orbitals with a U have less symmetry than the starting structure, and the atoms were free to follow. An order of f orbitals can distort a crystal far more here than it really does.", "The band gap is indirect, from Γ to the zone-boundary point k = (0, 1, 0.5). Both edges of the gap belong to the majority spin. The least direct gap within one spin lies at Γ. Here k is in the reciprocal axes of the conventional cell."]}, "run_times": {"relaxation_and_ground_state": ["The learned potential PET-OMat, first guess at the structure, which DFT may not use (20 atoms): 12 s on 4 vCPUs (Intel Xeon).", "r²SCAN+U single point, 9 runs (20 atoms): from 19 s (3×3×3 k-mesh, light settings) to 2.8 min (32 k-points, spin-polarised, light settings) on 4 vCPUs (Intel Xeon), summing to 9.6 min.", "r²SCAN+U single point, 10 runs (spin-polarised): from 24 s (20 atoms, 3×3×3 k-mesh) to 17 min (20 atoms, 160 k-points) on 16 vCPUs (Intel Xeon), summing to 38 min.", "r²SCAN+U single point, 2 runs (40 atoms, spin-polarised): 18 min (80 k-points) and 33 min (60 k-points) on 32 vCPUs (Intel Xeon).", "r²SCAN+U search for the lowest filling of the orbitals, 3 runs (20 atoms, 2×2×2 k-mesh, spin-polarised, light settings): 37 s to 7.0 min each on 4 vCPUs (Intel Xeon), summing to 10 min.", "r²SCAN+U relaxation, 2 runs (20 atoms, 3×3×3 k-mesh, spin-polarised): 6.9 min (18 steps) and 8.1 min (10 steps) on 16 vCPUs (Intel Xeon).", "r²SCAN+U relaxation, with its SCF unconverged (20 atoms, 3×3×3 k-mesh, spin-polarised, 1 step): 53 s on 16 vCPUs (Intel Xeon).", "r²SCAN+U single point with band energies, 3 runs (20 atoms, spin-polarised): from 17 s (3×3×3 k-mesh, bands at 13 k-points) to 68 s (160 k-points, bands at 50 k-points) on 16 vCPUs (Intel Xeon), summing to 2.4 min.", "r²SCAN+U+SOC single point with band energies, 2 runs (20 atoms, 3×3×3 k-mesh): 2.9 min (bands at 13 k-points) and 11 min (with a search for the band edges over many further k-points) on 16 vCPUs (Intel Xeon).", "Together these used 47 vCPU-hours."]}}